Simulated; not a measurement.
{"molecule": "BMeBr", "what": "The cross section and rate for the ionisation of bromo(methyl)boron by electrons, with its polarisability, in the gas", "formula": "CH3BBr", "ligands": {"Me": "methyl"}, "about": "Each species is calculated as one molecule in vacuum, in its lowest form found. Molecules are chosen to fill series, and some have never been made.", "series": ["The ions of MMeBr, in the gas", "The ions of BBrX, in the gas", "The ions of BMeX, in the gas", "The ions of BMeₙBr, in the gas", "The ions of BMe₂₋ₙBrₙ, in the gas", "The ions of BMeBrₙ, in the gas"], "method": {"structure": "The lowest form found of the neutral, a doublet, from starts that the learned potential OrbMol-v2 proposed. It was relaxed in ωB97X-D3(BJ), in PySCF.", "cross_section": "The binary-encounter-Bethe (BEB) model of Kim and Rudd (Phys. Rev. A 50, 3954), a formula with no fitted constant, on the binding and kinetic energies of Hartree–Fock orbitals from PySCF 2.15.1. Those are in def2-TZVP. The level with the largest share (95%) of the orbital that ωB97X-D3(BJ)'s ion lacks is moved to ωB97M-V's vertical ionisation energy, as is any that lies above that, and the others keep Hartree–Fock's energies, which are often too deep. The rates depend strongly on those levels, so they're rougher than the peak. It's the total over all the ions that a collision gives, but leaves out excitation followed by autoionisation. Orbitals of like energies are listed together. Atoms beyond Ne have that basis uncontracted, and SBKJC core potentials, after Huo and Kim (Chem. Phys. Lett. 319, 576). Ionisation from those cores is left out.", "on_G₀W₀'s_levels": "The same sum, on ωB97X-D3(BJ)'s orbitals in that basis, with their binding energies from PySCF's G₀W₀ (density-fitted, by analytic continuation), and with no level moved. Each estimates a band of the photoelectron spectrum, without spin–orbit coupling, though beyond about 20 eV a real band often breaks up into satellites. Levels that DFT puts deeper than 40 eV only keep DFT's energies, and are marked so. A level's make-up is Löwdin's, in the free atoms' orbitals. Each spin has levels of its own, which only roughly stand for the ion's multiplets.", "dipole_and_polarisability": "ωB97M-V without its VV10 term, in PySCF, with all electrons in x2c-TZVPPall and diffuse functions. The polarisability is the electronic part alone, from the dipole in small static fields."}, "checks_against_measurements": ["On 13 measured peak cross sections of main-group molecules (etchants, CO2 and halides of Si, Ga, Ge and Sn), BEB on Hartree–Fock's levels is off by a mean of 1.54 Å² (20.6%), and it misses the limits that were set beforehand (20% in values, 50% in their differences, and 85% of those with the right sign). Its mean signed error is -9.8%, and its largest is 3.71 Å². Its differences between related molecules are 38% off, and 10 of the 11 that are clearly not zero have the right sign. On those 13, BEB on G₀W₀'s levels is off by 22.7%, and misses the limits too. On 7 more (alcohols, oxides of nitrogen and C2H2), which are too few to judge, the two are off by 12.5% and 20.6%, or 16.1% and 19.5% with a rough value for SiMe4.", "The rates, and the cross sections away from the peak, aren't checked.", "On 240 measured photoelectron bands up to 20 eV, of 50 small closed-shell molecules with no metal (matched in order), G₀W₀ is off by a mean of 0.24 eV (1.6%) and at most 1.0 eV, which passes the limit of 3% that was set beforehand. On 58 measured first bands of closed shells, many with heavy atoms, G₀W₀ is off by a mean of 0.15 eV (1.3%) and at most 0.5 eV, which passes the limit of 3% that was set beforehand. Radicals' aren't checked.", "On 16 measured polarisabilities (of hydrides, halides, three metallocenes and OsO4), ωB97M-V is off by a mean of 0.31 Å³ (3.6%), which passes the limit of 6% that was set beforehand, as do its trends. It had no case like this one, so this counts as unchecked."], "vertical_ionisation_energy_eV": {"ωB97M-V": 7.82, "PBE0-D3(BJ)": 8.02, "r²SCAN-D4": 8.04, "B2GP-PLYP-D3(BJ)": 7.91, "CCSD(T)": 7.91}, "Hartree–Fock_orbitals_[binding_eV,kinetic_eV,electrons]": [[9.0, 24.8, 1, "moved to the ionisation energy"], [11.5, 18.9, 1], [11.8, 17.7, 2], [12.1, 20.1, 1], [13.5, 25.5, 1], [14.1, 25.7, 1], [15.5, 25.4, 3], [15.9, 24.6, 1], [16.5, 26.7, 1], [17.5, 28.1, 1], [26.3, 32.9, 2], [28.7, 14.9, 2], [208.7, 296.9, 2], [305.3, 435.8, 2]], "BEB_cross_section_Å²": {"8 eV": 0.0241, "10 eV": 0.308, "12 eV": 0.616, "15 eV": 1.69, "20 eV": 3.83, "30 eV": 6.62, "50 eV": 8.67, "70 eV": 8.9, "100 eV": 8.43, "200 eV": 6.41, "500 eV": 3.64, "1000 eV": 2.17}, "its_peak": {"eV": 66, "Å²": 8.92}, "BEB_rate_coefficient_for_Maxwellian_electrons_m³_per_s": {"kT = 2 eV": {"value": 4e-16, "with_the_methods'_highest_and_lowest_ionisation_energies": [3.6e-16, 4e-16]}, "kT = 3 eV": {"value": 2.6e-15, "with_the_methods'_highest_and_lowest_ionisation_energies": [2.4e-15, 2.6e-15]}, "kT = 5 eV": {"value": 1.4e-14, "with_the_methods'_highest_and_lowest_ionisation_energies": [1.4e-14, 1.4e-14]}, "kT = 10 eV": {"value": 6.8e-14, "with_the_methods'_highest_and_lowest_ionisation_energies": [6.7e-14, 6.8e-14]}}, "on_G₀W₀'s_levels": {"G₀W₀_levels_[binding_eV,kinetic_eV,electrons,make-up]": [[8.2, 25.5, 1, "45% B 2p, 22% Br 4p"], [11.2, 19.5, 1, "88% Br 4p"], [11.6, 18.3, 2, "88% Br 4p"], [11.6, 20.1, 1, "79% Br 4p"], [12.9, 26.3, 1, "41% Br 4p, 31% C 2p"], [13.3, 26.3, 1, "38% Br 4p, 32% C 2p"], [14.8, 25.6, 3, "57% C 2p, 33% H 1s"], [15.1, 25.4, 1, "56% C 2p, 31% H 1s"], [15.7, 27.0, 1, "33% Br 4p, 29% C 2p"], [16.2, 28.0, 1, "32% Br 4p, 26% B 2s"], [23.3, 34.1, 2, "48% C 2s, 32% H 1s"], [24.8, 14.8, 2, "76% Br 4s"], [188.2, 296.4, 2, "99% B 1s", "DFT's"], [279.5, 435.4, 2, "99% C 1s", "DFT's"]], "BEB_cross_section_Å²": {"10 eV": 0.23, "12 eV": 0.592, "15 eV": 1.77, "20 eV": 4.14, "30 eV": 7.16, "50 eV": 9.28, "70 eV": 9.5, "100 eV": 8.96, "200 eV": 6.78, "500 eV": 3.84, "1000 eV": 2.29}, "its_peak": {"eV": 64, "Å²": 9.52}, "BEB_rate_coefficient_for_Maxwellian_electrons_m³_per_s": {"kT = 2 eV": 3.7e-16, "kT = 3 eV": 2.6e-15, "kT = 5 eV": 1.5e-14, "kT = 10 eV": 7.3e-14}, "agreement": "Its first level, at 8.17 eV, is 4% above ωB97M-V's vertical ionisation energy. Its peak is 7% above that on Hartree–Fock's levels, and its rate at kT = 3 eV is within 1% of theirs."}, "in_ωB97M-V": {"dipole_moment_D": 1.39, "mean_polarisability_Å³": 7.89}, "atoms_in_ωB97X-D3(BJ)_Å": "B 0.000 0.000 0.000; C 0.535 -0.050 -1.455; H -0.170 0.421 -2.149; H 1.456 0.547 -1.484; H 0.772 -1.056 -1.802; Br -0.783 1.515 0.820", "run_times": ["ωB97X-D3(BJ) relaxations of a neutral species, with its vibrations, and its single points in four functionals and with spin–orbit coupling, and its ions at that structure, its Hartree–Fock orbitals and its dipole in small fields, in PySCF (6 atoms): 251 s on 4 vCPUs (AMD EPYC).", "ωB97X-D3(BJ) single points of a neutral and its cation, with the neutral's Hartree–Fock orbitals and G0W0 levels, in PySCF (6 atoms): 23 s on 4 vCPUs (AMD EPYC)."]}